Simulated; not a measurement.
{"formula": "CsLiTiCl6", "space_group": "P312", "property": "orbital make-up of the electronic states", "method": {"name": "r²SCAN+rVV10, with Löwdin's projections of the states", "program": "our DFT code", "known_error": "In our tests on 61 crystals, our DFT code and VASP agreed within 0.05 eV on a centre and 1 point on a share nine times in ten, but another choice of orbitals often changes a share by 10 to 60% of itself, and typically moves a centre by 0.1 eV, or by 0.3 for an early metal's d and 0.7 for a metal's p."}, "notes": ["Our DFT code projects the states on free atoms' orbitals, made orthogonal by Löwdin's method, and our own script averages over energy, so counts and shares are approximate.", "A shell's centre is the mean energy of the middle 80% of its filled states, over all its element's atoms, and its marks are the means around their 10% and 90% points. Its count includes its share of the bonds, so a formally empty shell has one too.", "Energies are from the valence-band top, and states are counted down to −17 eV. A shell may have gaps between its marks, so its centre is a mean and needn't be a level. Weight in a distant band can pull a mark far out, and the centre too.", "The shares of the highest filled and the lowest empty state are means over any states that are degenerate with them. Those within 0.3 eV can differ, since a flatter band nearby can outweigh that state.", "The rest of the states lies in shells that aren't named, such as most elements' outer s, or in no orbital, as between the atoms. Most metals' empty p shells aren't projected on, so their neighbours' counts and shares take in part of that weight.", "The empty d shell of Cs isn't projected on, so the other atoms' shares take in part of that weight.", "These states are calculated without spin–orbit coupling, which would split Cs 5p.", "The remaining notes are on the crystal's structure and ground state.", "The gap of a halide in r²SCAN+rVV10 is typically 25 to 35% too narrow, by our tests."], "structure": {"cell": {"a": 6.338, "c": 7.719}, "sites": [["Cs", "1a", 0, 0, 0], ["Li", "1d", "1/3", "2/3", 0.5], ["Ti", "1f", "2/3", "1/3", 0.5], ["Cl", "6l", 0.3773, 0.0202, 0.6766]], "relaxed_in": "r²SCAN+rVV10", "starting_structure": "a calculated one from the Alexandria database"}, "values": {"filled_shells": {"Cs 5p": {"electrons_per_atom": 6.0, "centre_eV": -5.99, "lower_mark_eV": -6.0, "upper_mark_eV": -5.6}, "Ti 3d": {"electrons_per_atom": 2.4, "centre_eV": null, "lower_mark_eV": null, "upper_mark_eV": -1.6}, "Cl 3p": {"electrons_per_atom": 5.5, "centre_eV": -1.35, "lower_mark_eV": -2.7, "upper_mark_eV": -0.1}}, "shares_within_0.3_eV_of_the_valence_band_top_percent": {"Cl 3p": 99, "the rest": 1}, "shares_within_0.3_eV_of_the_conduction_band_bottom_percent": {"Ti 3d": 81, "Cl 3p": 16, "the rest": 3}, "shares_of_the_highest_filled_state_percent": {"Cl 3p": 99, "the rest": 1}, "shares_of_the_lowest_empty_state_percent": {"Ti 3d": 83, "Cl 3p": 12, "the rest": 5}}, "ground_state": {"method": "r²SCAN+rVV10", "program": "our DFT code", "energy_above_hull_meV_per_atom": 56, "magnetic_order": "none"}, "notes_on_the_results": {"notes": ["Part of Ti 3d lies far down, among the s bands, which pull its lower mark down to −7.6 eV, and can pull its centre too, which comes out at −2.38 eV, so neither is given as a value.", "The highest energy at which Cs 5p holds most of the states is −5.92 eV, and the next band begins 2.70 eV above that."]}, "run_times": {"this_property": ["Our DFT code, r²SCAN+rVV10 single point with density of states (9 atoms, 100 k-points, 700-point k-mesh for the density of states): 24 s on 16 vCPUs (Intel Xeon)."]}}